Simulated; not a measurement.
{"formula": "Ti8VSn2", "space_group": "Immm", "property": "Bader charges", "method": {"name": "r²SCAN, with Bader's analysis of the density", "program": "our DFT code", "known_error": "In our tests on over 100 crystals, our DFT code's and VASP's mean charges of an element differed by 0.01 e in the median, and by about 0.3 e at most, in perchlorates, where our DFT code's match a calculation with all the electrons."}, "notes": ["Sites are numbered by element in the order of the structure's list, and are given only where an element's atoms differ by 0.05 e or more.", "A Bader charge is not an oxidation state: in a salt it's usually smaller, and in an alloy it also counts how the atoms share the space.", "Our own script averages the atoms' charges, and gives any maximum of the density on a bond between two like atoms of a non-metal or metalloid to those atoms.", "Electrons between the atoms, as in an electride, count as an atom's unless the density has a maximum there.", "The values leave out spin–orbit coupling.", "The remaining notes are on the crystal's structure and ground state.", "r²SCAN can give a metal moments that are too large, or that the real one lacks, and can choose the wrong order."], "caution": "The crystal's structure or ground state is in some doubt; see the notes after the results.", "values": {"mean_charges_e": {"Ti": 0.6, "V": -1.15, "Sn": -1.81}, "charges_of_unlike_sites_e": {"Ti1": 0.56, "Ti2": 0.74, "Ti3": 0.54}, "mean_basin_volumes_Å3": {"Ti": 14.6, "V": 20.0, "Sn": 29.7}}, "structure": {"cell": {"a": 4.739, "b": 6.289, "c": 13.142}, "sites": [["Ti", "4g", 0, 0.2637, 0], ["Ti", "4i", 0, 0, 0.1674], ["Ti", "8l", 0, 0.2229, 0.3719], ["V", "2b", 0, 0.5, 0.5], ["Sn", "4j", 0.5, 0, 0.308]], "relaxed_in": "r²SCAN", "starting_structure": "a calculated one from the Alexandria database"}, "ground_state": {"method": "r²SCAN", "program": "our DFT code", "energy_above_hull_meV_per_atom": 68, "magnetic_order": "antiferromagnetic"}, "notes_on_the_results": {"notes": ["The remaining notes are on the crystal's structure and ground state.", "In its magnetic order, a distortion shifts atoms by up to 0.01 Å, which is averaged out in the structure that is given."]}, "run_times": {"this_property": ["Our DFT code, r²SCAN single point with Bader charges (22 atoms, 288 k-points, spin-polarised): 2.5 min on 16 vCPUs (AMD EPYC)."]}}